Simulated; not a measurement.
{"formula": "BaScTe3", "space_group": "C2/m", "property": "spin–orbit splittings at the band edges", "method": {"name": "r²SCAN with spin–orbit coupling", "program": "dft", "known_error": "In our tests on 11 semiconductors with no atom heavier than tellurium, r²SCAN's split-off energies were typically 5% under the measured ones (in Carrier and Wei, arXiv:cond-mat/0403409), while its gaps are usually too narrow, and its spin splittings have had only one test against measurement (Sakano et al., arXiv:1205.3005)."}, "notes": ["The bands, and so the gap, were made self-consistent with spin–orbit coupling, with no atom moved.", "The crystal has an inversion, which with time reversal keeps every level twofold, so no band's spins are split.", "Coordinates of k are in the reciprocal axes of the conventional cell.", "The remaining notes are on the crystal's structure and ground state.", "Without spin–orbit coupling, a narrow gap in r²SCAN+rVV10 of a compound of Sb, Te, Hg or Tl can be too wide as well as too narrow."], "values": {"r²SCAN_gap_without_the_coupling_eV": 1.09, "r²SCAN_gap_with_the_coupling_eV": 1.06, "valence_top_at": "near k = (0.16, 0.54, 0.01)", "conduction_bottom_at": "zone-boundary point k = (1, 0, −0.5)", "valence_spin_splitting_meV": 0, "valence_spin_splitting_coefficient_α_eV_Å": 0, "conduction_spin_splitting_meV": 0, "conduction_spin_splitting_coefficient_α_eV_Å": 0}, "structure": {"cell": {"a": 14.645, "b": 6.068, "c": 8.495, "beta": 106.07}, "sites": [["Ba", "4i", 0.1111, 0, 0.3436], ["Sc", "4i", 0.3444, 0, 0.0954], ["Te", "4i", 0.1479, 0, 0.9289], ["Te", "4i", 0.3512, 0, 0.4251], ["Te", "4i", 0.448, 0, 0.832]], "relaxed_in": "r²SCAN+rVV10", "starting_structure": "a calculated one from the Alexandria database"}, "ground_state": {"method": "r²SCAN+rVV10", "program": "dft", "energy_above_hull_meV_per_atom": 137, "magnetic_order": "none"}, "notes_on_the_results": {"notes": ["Without the coupling, neither edge is a threefold level that lies clear of the other bands, so no split-off energy is given."]}, "run_times": {"this_property": ["r²SCAN single point, 2 runs (10 atoms): 11 s (30 k-points) and 24 s (120 k-points) on 4 vCPUs (Intel Xeon).", "r²SCAN single point with band energies (10 atoms, 30 k-points, bands at 79 k-points): 7 s on 16 vCPUs (AMD EPYC).", "r²SCAN single point with band energies, 3 runs (10 atoms, 30 k-points): from 15 s (bands at 11 k-points) to 27 s (bands at 41 k-points) on 4 vCPUs (Intel Xeon), summing to 68 s.", "r²SCAN+SOC single point with band energies (10 atoms, 30 k-points, with a search for the band edges over many further k-points): 14 s on 16 vCPUs (AMD EPYC).", "Together these used 12 vCPU-minutes."]}}